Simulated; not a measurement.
{"formula": "PtSbSe", "space_group": "P2_13", "property": "electron–phonon coupling and superconductivity", "method": {"name": "Harmonic phonons and their coupling to the electrons by linear response in r²SCAN, without spin–orbit coupling, and then the isotropic Eliashberg equations, with an assumed μ* of 0.13, the conventional value (arXiv:cond-mat/9604124), which we take at the phonons' root mean square energy", "program": "dft", "known_error": "In our tests on 39 superconductors it gave 0.3 to 5.5 times the measured transition temperature, and typically 1.3 times, on 20 its λ was typically 1.5 times the value inferred from experiment, and a few metals that hardly superconduct, or don't, got transitions of up to 12 K."}, "notes": ["The mesh of phonons stands for a supercell 11 Å wide. The electrons' smearing of 0.4 eV, with which the phonons were calculated, can hide a weak charge-density wave. For the sums over the Fermi surface, the phonons and their coupling were interpolated onto a much denser mesh.", "Spin–orbit coupling is left out, which may matter with Pt.", "Our own script gets the gap at 0 K, which is Δ and not 2Δ, from the isotropic transition by Mitrović's fit, the coherence length from that gap, and the penetration depth from λ and the plasma energy, as means over directions for a crystal without defects."], "caution": "Some of these results are doubtful; see the notes after them.", "values": {"electron_phonon_coupling_lambda": 0.49, "lambda_by_the_element_that_moves": {"Pt": 0.19, "Sb": 0.14, "Se": 0.17}, "three_lowest_branches_share_of_lambda_percent": 15, "most_strongly_coupled_share_of_the_zone_that_gives_half_of_lambda_percent": 49, "superconducting_temperature_K": 0.88, "superconducting_temperature_at_other_mu_star_K": {"0.10": 1.5, "0.16": 0.44}, "superconducting_temperature_anisotropic_K": 1.0, "superconducting_temperature_by_mcmillans_formula_K": 1.0, "superconducting_temperature_by_allen_and_dynes_formula_K": 1.0, "superconducting_gap_meV": 0.13, "gap_spread_percent": 56, "london_penetration_depth_nm": 72, "coherence_length_nm": 460, "sommerfeld_coefficient_with_phonon_enhancement_mJ_per_K2_per_mol_of_formula_units": 5.1, "states_of_both_spins_at_fermi_level_per_eV_per_atom": 0.48, "plasma_energy_eV": 3.4, "root_mean_square_fermi_speed_1e6_m_per_s": 0.44, "coupling_weighted_logarithmic_mean_phonon_energy_meV": 13, "coupling_weighted_root_mean_square_phonon_energy_meV": 15, "lambda_times_mean_square_phonon_energy_meV2": 110, "phonon_energy_below_which_half_of_lambda_lies_meV": 14, "highest_phonon_energy_meV": 24}, "structure": {"cell": {"a": 6.39}, "sites": [["Pt", "4a", 0.0002, 0.0002, 0.0002], ["Sb", "4a", 0.6234, 0.6234, 0.6234], ["Se", "4a", 0.3815, 0.3815, 0.3815]], "relaxed_in": "r²SCAN", "starting_structure": "a calculated one from the Materials Project"}, "ground_state": {"method": "r²SCAN", "program": "dft", "energy_above_hull_meV_per_atom": 22, "magnetic_order": "none"}, "notes_on_the_results": {"notes": ["The density of states is averaged over much less than 0.1 eV, and a mean over that range differs from it.", "The anisotropic transition temperature is from equations that let the gap vary over the Fermi surface, and follow the density of states away from the Fermi level. At a quarter of that temperature, the middle 90% of the states at the Fermi level have gaps of 0.10 to 0.18 meV, a spread of 56% of their mean.", "With an eighth of the points on the mesh for the Fermi surface, λ comes out 4% lower, and the transition 0.2 K lower. The full mesh's density of states is within 3% of the converged one. The phonons' own mesh wasn't refined. At q = (0.5, 0, 0) and q = (0.5, 0.5, 0.5) in the reciprocal axes of the cell that is given, where a distortion would double the primitive cell, the phonons are merely interpolated, so an instability there could be missed."]}, "run_times": {"this_property": ["r²SCAN single point, 2 runs (12 atoms): 8 s (32 k-points) and 18 s (432 k-points) on 4 vCPUs (AMD EPYC).", "r²SCAN relaxation (12 atoms, 128 k-points, 2 steps): 16 s on 4 vCPUs (AMD EPYC).", "r²SCAN DFPT electron–phonon coupling with its ground state, Boltzmann resistivity and Eliashberg equations (12 atoms, 108 k-points, 4-point q-mesh, 2,048-point fine k- and q-mesh): 21 min on 60 vCPUs (Intel Xeon).", "Together these used 21 vCPU-hours."]}}